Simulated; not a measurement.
{"material": "P6/mmm YSi₂(11-20) on P6₃/mmc CuS(0001)", "family": "joints between two conductors", "design": {"substrate": "CuS", "film": "YSi2 P6/mmm", "fit": 1}, "method": "One abrupt interface between two stoichiometric slabs in vacuum, at 0 K, with the film strained to the substrate. Indices are on the axes of each space group's standard setting. Each crystal was relaxed beforehand in r²SCAN+rVV10 in VASP. The learned potential PET-MAD ranked its faces and endings, and with D3 chose the arrangement, and but for magnetic metals and some other magnets set the film's thinning and inner displacements and each slab's far face, which DFT holds as they are. r²SCAN+rVV10 in our DFT code (PAW, 480 eV, dipole correction) relaxed up to 6 Å on each side of the interface, and the same atoms of each slab alone, for up to three pairs of endings. The values are those of the pair with the highest work of separation less the cost of its two cuts, which is the potential's less what the bare slabs gain in DFT.", "check_against_measurements": {"summary": "The works were compared with published values for 30 pairs. The 6 pairs of solid elements, whose values rest on estimated surface energies, were 0.27 J/m² off (root mean square), but the 24 of a metal on a carbide, nitride or boride, mostly measured as liquid drops and then raised by 28% (the median by which the solid metals' calculated surface energies exceed their liquids' measured surface tensions), were 1.3 J/m² too high on average, and their differences hardly beat predicting none (1.15 against 1.26 J/m²). The work functions of 41 faces, nearly all of elements, were 0.31 eV off, and 0.11 eV too low on average. Works between other compounds, and the distance, are unchecked. About a fifth of the library was added after this comparison: most of its magnets, ordered alloys and semimetals, every crystal of over 24 atoms, and those with Pr, Nd or a noble gas.", "properties": {"work of separation": {"bar": "missed, with an error in a change of 1.18 J/m², against a bar of 0.45 and 1.44 for predicting no change", "least_change_taken_as_resolved": "1.45 J/m²"}, "contact potential": {"bar": "missed, with an error in a change of 0.41 eV, against a bar of 0.30 and 0.82 for predicting no change", "least_change_taken_as_resolved": "0.45 eV"}}}, "warnings": ["Nothing tests how far the two crystals would react in time, or whether this interface could be grown. Other faces, endings or oxygen contents can give very different values."], "caution": "Some of these results are doubtful; see the notes after them.", "substrate": {"formula": "CuS", "space_group": "P6_3/mmc", "lattice_lengths_A": [3.755, 3.755, 16.253], "face": "(0001)", "cells_in_the_ending": 1, "outer_planes_before_relaxing": "CuS, Cu at 2.3 Å", "on_the_relaxed_bare_face": "each element's outermost atom lies at a depth of 0.0 Å for S and 0.0 Å for Cu", "bare_work_function_eV": 5.64}, "film": {"formula": "YSi2", "space_group": "P6/mmm", "lattice_lengths_A": [4.067, 4.067, 3.975], "face": "(11-20)", "cells_in_the_ending": 1, "outer_planes_before_relaxing": "YSi₂, YSi₂ at 2.0 Å", "on_the_relaxed_bare_face": "each element's outermost atom lies at a depth of 0.0 Å for Si and 0.3 Å for Y", "note": "The lattice lengths are the unstrained crystal's, and the bare levels the strained film's.", "bare_work_function_eV": 3.79}, "fit": "6 cells of YSi₂(11-20) on 13 of CuS(0001), with [1-10-3] along [7-5-20], in 158.7 Å² and 264 atoms; the film is strained by −1.7% and −3.9% in the plane and +3.6% along its normal", "values": {"work_of_separation_J_per_m2": 1.29, "shortest_distance_across_A": 2.33, "contact_potential_eV": -1.85}, "standard_errors": {}, "definitions": {"work_of_separation_J_per_m2": "The energy to part the interface into two relaxed slabs, with the film still strained.", "shortest_distance_across_A": "The shortest distance between an atom of the substrate and one of the film.", "contact_potential_eV": "The film's work function less the substrate's, on the bare faces that join."}, "search": ["the learned potential PET-MAD, with D3's dispersion, relaxed 32 placings of 2 pairs of endings, and has a work of separation of 1.54 J/m² for this one", "CuS ends, before relaxing and in one cell of its face, in CuS, Cu at 2.3 Å", "YSi₂ ends, before relaxing and in one cell of its face, in YSi₂, YSi₂ at 2.0 Å"], "other_endings": ["in the same DFT with CuS ending in Cu, S at 0.7 Å, S at 2.8 Å, which ranks 0.05 J/m² behind: contact potential +0.03 eV and work of separation 1.24 J/m², with a bare work function of 3.76 eV for CuS and Si–Cu nearest across (its joined cell's furthest atom, of Cu, moved 0.62 Å)"], "bonding": "shortest distance across 2.33 Å (Si–Cu, the film's atom first); contacts within 1.17 times their covalent radii and 0.7 Å of both atoms' shortest: Si–Cu 8.8 per nm² at 2.33–2.72 Å, Y–S 7.6 per nm² at 2.68–3.43 Å, Y–Cu 5.7 per nm² at 2.82–3.05 Å", "structure": {"cell_A": [[-3.755, 13.008, 0.0], [-9.387, -9.756, 0.0], [0.0, 0.0, 40.32]], "symbols": "Cu S S Cu Cu S Cu S S Cu Cu S Cu S S Cu Cu S Cu S S Cu Cu S Cu S S Cu Cu S Cu S S Cu Cu S Cu S S Cu Cu S Cu S S Cu Cu S Cu S S Cu Cu S Cu S S Cu Cu S Cu S S Cu Cu S Cu S S Cu Cu S Cu S S Cu Cu S Cu S S Cu Cu S Cu S S Cu Cu S Cu S S Cu Cu S Cu S S Cu Cu S Cu S S Cu Cu S Cu S S Cu Cu S Cu S S Cu Cu S Cu S S Cu Cu S Cu S S Cu Cu S Cu S S Cu Cu S Cu S S Cu Cu S Cu S S Cu Cu S Cu S S Cu Cu S Y Si Si Y Si Si Y Si Si Y Si Si Y Si Si Y Si Si Y Si Si Y Si Si Y Si Si Y Si Si Y Si Si Y Si Si Y Si Si Y Si Si Y Si Si Y Si Si Y Si Si Y Si Si Y Si Si Y Si Si Y Si Si Y Si Si Y Si Si Y Si Si Y Si Si Y Si Si Y Si Si Y Si Si Y Si Si Y Si Si Y Si Si Y Si Si Y Si Si Y Si Si Y Si Si Y Si Si", "substrate_atoms": 156, "positions_from_the_learned_potential_A": [[-7.54, -4.35, 6.84], [-7.53, -6.52, 7.04], [-7.53, -6.5, 9.22], [-5.66, -5.42, 9.91], [-7.51, -4.34, 12.22], [-5.63, -5.42, 12.22], [-5.63, -5.42, 14.54], [-7.51, -6.5, 15.24], [-7.51, -6.53, 17.34], [-7.42, -4.31, 17.9], [-5.81, -5.31, 21.01], [-7.63, -4.27, 20.15], [-9.41, -1.1, 6.84], [-9.41, -3.27, 7.04], [-9.41, -3.25, 9.22], [-7.53, -2.17, 9.91], [-9.39, -1.08, 12.22], [-7.51, -2.17, 12.22], [-7.51, -2.17, 14.54], [-9.39, -3.25, 15.24], [-9.36, -3.19, 17.33], [-9.33, -0.96, 17.98], [-7.67, -2.08, 20.83], [-9.52, -0.93, 20.28], [-11.29, 2.16, 6.84], [-11.29, -0.01, 7.04], [-11.29, 0.0, 9.22], [-9.41, 1.08, 9.91], [-11.26, 2.17, 12.22], [-9.39, 1.08, 12.22], [-9.39, 1.08, 14.54], [-11.26, -0.0, 15.24], [-11.27, 0.06, 17.34], [-11.24, 2.23, 18.03], [-9.38, 1.12, 21.27], [-11.22, 2.29, 20.3], [-5.66, -1.1, 6.84], [-5.66, -3.27, 7.04], [-5.66, -3.25, 9.22], [-3.78, -2.17, 9.91], [-5.63, -1.08, 12.22], [-3.76, -2.17, 12.22], [-3.76, -2.17, 14.54], [-5.63, -3.25, 15.24], [-5.58, -3.23, 17.34], [-5.59, -1.07, 18.06], [-3.84, -2.37, 20.98], [-5.65, -1.11, 20.34], [-7.54, 2.16, 6.84], [-7.53, -0.01, 7.04], [-7.53, 0.0, 9.22], [-5.66, 1.08, 9.91], [-7.51, 2.17, 12.22], [-5.63, 1.08, 12.22], [-5.63, 1.08, 14.54], [-7.51, -0.0, 15.24], [-7.45, 0.04, 17.35], [-7.49, 2.19, 18.1], [-5.76, 1.15, 20.29], [-7.6, 2.36, 20.41], [-9.41, 5.41, 6.84], [-9.41, 3.24, 7.04], [-9.41, 3.25, 9.22], [-7.53, 4.34, 9.91], [-9.39, 5.42, 12.22], [-7.51, 4.34, 12.22], [-7.51, 4.34, 14.54], [-9.39, 3.25, 15.24], [-9.36, 3.27, 17.36], [-9.39, 5.41, 18.12], [-7.52, 4.64, 21.05], [-9.54, 5.49, 20.44], [-3.78, 2.16, 6.84], [-3.78, -0.01, 7.04], [-3.78, 0.0, 9.22], [-1.9, 1.08, 9.91], [-3.76, 2.17, 12.22], [-1.88, 1.08, 12.22], [-1.88, 1.08, 14.54], [-3.76, -0.0, 15.24], [-3.72, -0.03, 17.36], [-3.8, 2.11, 18.08], [-1.85, 0.83, 20.79], [-3.7, 2.02, 20.36], [-5.66, 5.41, 6.84], [-5.66, 3.24, 7.04], [-5.66, 3.25, 9.22], [-3.78, 4.34, 9.91], [-5.63, 5.42, 12.22], [-3.76, 4.34, 12.22], [-3.76, 4.34, 14.54], [-5.63, 3.25, 15.24], [-5.62, 3.26, 17.35], [-5.68, 5.4, 18.06], [-3.61, 4.24, 20.91], [-5.52, 5.32, 20.29], [-7.54, 8.66, 6.84], [-7.53, 6.49, 7.04], [-7.53, 6.5, 9.22], [-5.66, 7.59, 9.91], [-7.51, 8.67, 12.22], [-5.63, 7.59, 12.22], [-5.63, 7.59, 14.54], [-7.51, 6.5, 15.24], [-7.53, 6.48, 17.36], [-7.52, 8.62, 18.1], [-5.59, 7.48, 20.98], [-7.52, 8.48, 20.36], [-9.41, -7.6, 6.84], [-0.02, -0.01, 7.04], [-0.02, 0.0, 9.22], [-11.29, 4.34, 9.91], [-9.39, -7.59, 12.22], [-11.26, 4.34, 12.22], [-11.26, 4.34, 14.54], [0.0, 0.0, 15.24], [-3.77, 12.96, 17.35], [-9.41, -7.66, 17.95], [-11.48, 4.37, 21.1], [-9.53, -7.5, 20.23], [-1.9, 5.41, 6.84], [-1.9, 3.24, 7.04], [-1.9, 3.25, 9.22], [-9.41, -5.42, 9.91], [-1.88, 5.42, 12.22], [-9.39, -5.42, 12.22], [-9.39, -5.42, 14.54], [-1.88, 3.25, 15.24], [-1.93, 3.22, 17.34], [-1.94, 5.42, 17.87], [-9.38, -5.41, 18.97], [-1.79, 5.53, 20.21], [-3.78, 8.66, 6.84], [-3.78, 6.49, 7.04], [-3.78, 6.5, 9.22], [-11.29, -2.17, 9.91], [-3.76, 8.67, 12.22], [-11.26, -2.17, 12.22], [-11.26, -2.17, 14.54], [-3.76, 6.5, 15.24], [-3.82, 6.51, 17.33], [-3.8, 8.71, 17.93], [-11.23, -2.11, 19.07], [-3.74, 8.57, 20.21], [-1.9, -1.1, 6.84], [-5.66, 9.74, 7.04], [-5.66, 9.76, 9.22], [-3.78, 10.84, 9.91], [-1.88, -1.08, 12.22], [-3.76, 10.84, 12.22], [-3.76, 10.84, 14.54], [-5.63, 9.76, 15.24], [-5.68, 9.73, 17.34], [-1.88, -1.15, 18.09], [-3.47, 10.69, 20.84], [-1.84, -1.39, 20.4], [-6.68, -2.54, 33.22], [-6.8, -5.49, 33.48], [-3.74, -2.31, 33.48], [-9.02, -4.98, 31.36], [-4.45, -3.05, 31.36], [-6.08, -4.74, 31.36], [-6.67, -2.54, 29.26], [-6.82, -5.51, 29.29], [-3.71, -2.28, 29.28], [-9.0, -4.96, 27.24], [-4.4, -3.06, 27.19], [-6.02, -4.71, 27.25], [-6.62, -2.5, 25.39], [-6.81, -5.46, 25.18], [-3.76, -2.21, 25.06], [-9.39, -5.32, 21.86], [-4.46, -3.2, 23.06], [-6.5, -4.41, 23.09], [-1.98, 2.34, 33.22], [-2.1, -0.61, 33.48], [-8.43, -7.19, 33.48], [-4.33, -0.1, 31.36], [-9.15, -7.93, 31.36], [-1.39, 0.14, 31.36], [-1.98, 2.34, 29.26], [-2.12, -0.63, 29.29], [-8.41, -7.16, 29.28], [-4.33, -0.1, 27.24], [-9.15, -7.94, 27.2], [-1.38, 0.16, 27.18], [-1.98, 2.36, 25.12], [-2.13, -0.59, 25.06], [-8.42, -7.11, 25.14], [-4.3, 0.0, 22.64], [-9.04, -7.98, 23.06], [-1.3, 0.12, 23.01], [-7.61, 7.76, 33.22], [-7.73, 4.81, 33.48], [-4.67, 7.99, 33.48], [-9.96, 5.32, 31.36], [-5.39, 7.24, 31.36], [-7.02, 5.56, 31.36], [-7.61, 7.75, 29.26], [-7.75, 4.79, 29.29], [-4.65, 8.01, 29.28], [-9.96, 5.31, 27.24], [-5.41, 7.25, 27.21], [-7.03, 5.6, 27.23], [-7.59, 7.77, 25.21], [-7.73, 4.74, 25.16], [-4.64, 8.0, 25.11], [-9.81, 5.52, 23.15], [-4.91, 6.84, 23.09], [-6.92, 5.58, 23.11], [-12.31, 2.88, 33.22], [-3.04, 9.69, 33.48], [-9.37, 3.11, 33.48], [-5.27, 10.19, 31.36], [-10.09, 2.37, 31.36], [-11.72, 0.68, 31.36], [-12.31, 2.88, 29.26], [-3.06, 9.66, 29.29], [-9.35, 3.14, 29.28], [-5.25, 10.21, 27.2], [-10.09, 2.35, 27.18], [-11.7, 0.67, 27.16], [-12.32, 2.87, 25.17], [-3.03, 9.66, 25.04], [-9.39, 3.12, 25.03], [-5.34, 10.05, 22.9], [-10.31, 2.69, 22.76], [-11.73, 0.81, 22.97], [-4.8, 5.05, 33.22], [-4.92, 2.1, 33.48], [-1.86, 5.28, 33.48], [-7.14, 2.61, 31.36], [-2.58, 4.53, 31.36], [-4.21, 2.85, 31.36], [-4.8, 5.04, 29.26], [-4.94, 2.08, 29.29], [-1.84, 5.3, 29.28], [-7.14, 2.6, 27.25], [-2.54, 4.52, 27.18], [-4.16, 2.84, 27.23], [-4.85, 4.99, 25.41], [-4.9, 2.07, 25.11], [-1.81, 5.28, 25.03], [-7.2, 2.51, 23.06], [-3.11, 5.1, 23.09], [-4.23, 2.98, 23.0], [-9.49, 0.17, 33.22], [-9.61, -2.78, 33.48], [-6.55, 0.4, 33.48], [-2.45, 7.48, 31.36], [-7.27, -0.34, 31.36], [-8.9, -2.03, 31.36], [-9.49, 0.17, 29.26], [-9.63, -2.8, 29.29], [-6.53, 0.43, 29.28], [-2.46, 7.48, 27.22], [-7.32, -0.33, 27.21], [-8.92, -2.02, 27.16], [-9.49, 0.18, 25.12], [-9.64, -2.75, 25.01], [-6.5, 0.36, 25.07], [-11.3, -1.96, 21.97], [-7.35, -0.47, 22.98], [-8.32, -2.68, 23.05]], "relaxed_positions_A": [[-7.54, -4.35, 6.84], [-7.53, -6.52, 7.04], [-7.53, -6.5, 9.22], [-5.66, -5.42, 9.91], [-7.51, -4.34, 12.22], [-5.63, -5.42, 12.22], [-5.63, -5.42, 14.54], [-7.51, -6.5, 15.24], [-7.5, -6.52, 17.34], [-7.45, -4.33, 17.92], [-5.84, -5.31, 21.03], [-7.62, -4.23, 20.16], [-9.41, -1.1, 6.84], [-9.41, -3.27, 7.04], [-9.41, -3.25, 9.22], [-7.53, -2.17, 9.91], [-9.39, -1.08, 12.22], [-7.51, -2.17, 12.22], [-7.51, -2.17, 14.54], [-9.39, -3.25, 15.24], [-9.37, -3.21, 17.32], [-9.35, -1.02, 18.0], [-7.68, -2.04, 20.85], [-9.53, -0.91, 20.28], [-11.29, 2.16, 6.84], [-11.29, -0.01, 7.04], [-11.29, 0.0, 9.22], [-9.41, 1.08, 9.91], [-11.26, 2.17, 12.22], [-9.39, 1.08, 12.22], [-9.39, 1.08, 14.54], [-11.26, 0.0, 15.24], [-11.27, 0.03, 17.33], [-11.23, 2.2, 18.02], [-9.44, 1.04, 21.45], [-11.21, 2.29, 20.26], [-5.66, -1.1, 6.84], [-5.66, -3.27, 7.04], [-5.66, -3.25, 9.22], [-3.78, -2.17, 9.91], [-5.63, -1.08, 12.22], [-3.76, -2.17, 12.22], [-3.76, -2.17, 14.54], [-5.63, -3.25, 15.24], [-5.59, -3.24, 17.34], [-5.61, -1.07, 18.05], [-3.84, -2.4, 20.94], [-5.65, -1.11, 20.33], [-7.54, 2.16, 6.84], [-7.53, -0.01, 7.04], [-7.53, 0.0, 9.22], [-5.66, 1.08, 9.91], [-7.51, 2.17, 12.22], [-5.63, 1.08, 12.22], [-5.63, 1.08, 14.54], [-7.51, 0.0, 15.24], [-7.48, 0.03, 17.35], [-7.49, 2.17, 18.16], [-5.79, 1.17, 20.15], [-7.65, 2.32, 20.47], [-9.41, 5.41, 6.84], [-9.41, 3.24, 7.04], [-9.41, 3.25, 9.22], [-7.53, 4.34, 9.91], [-9.39, 5.42, 12.22], [-7.51, 4.34, 12.22], [-7.51, 4.34, 14.54], [-9.39, 3.25, 15.24], [-9.36, 3.27, 17.36], [-9.38, 5.41, 18.15], [-7.51, 4.64, 21.07], [-9.54, 5.5, 20.46], [-3.78, 2.16, 6.84], [-3.78, -0.01, 7.04], [-3.78, 0.0, 9.22], [-1.9, 1.08, 9.91], [-3.76, 2.17, 12.22], [-1.88, 1.08, 12.22], [-1.88, 1.08, 14.54], [-3.76, 0.0, 15.24], [-3.72, -0.03, 17.35], [-3.78, 2.11, 18.07], [-1.84, 0.81, 20.74], [-3.71, 2.0, 20.36], [-5.66, 5.41, 6.84], [-5.66, 3.24, 7.04], [-5.66, 3.25, 9.22], [-3.78, 4.34, 9.91], [-5.63, 5.42, 12.22], [-3.76, 4.34, 12.22], [-3.76, 4.34, 14.54], [-5.63, 3.25, 15.24], [-5.63, 3.24, 17.35], [-5.66, 5.38, 18.06], [-3.6, 4.23, 20.94], [-5.51, 5.29, 20.28], [-7.54, 8.66, 6.84], [-7.53, 6.49, 7.04], [-7.53, 6.5, 9.22], [-5.66, 7.59, 9.91], [-7.51, 8.67, 12.22], [-5.63, 7.59, 12.22], [-5.63, 7.59, 14.54], [-7.51, 6.5, 15.24], [-7.52, 6.49, 17.36], [-7.5, 8.63, 18.1], [-5.62, 7.44, 20.96], [-7.54, 8.46, 20.34], [-9.41, -7.6, 6.84], [-0.02, -0.01, 7.04], [-0.02, 0.0, 9.22], [-11.29, 4.34, 9.91], [-9.39, -7.59, 12.22], [-11.26, 4.34, 12.22], [-11.26, 4.34, 14.54], [0.0, 0.0, 15.24], [-3.76, 12.96, 17.35], [-9.4, -7.65, 17.97], [-11.47, 4.35, 21.18], [-9.51, -7.53, 20.26], [-1.9, 5.41, 6.84], [-1.9, 3.24, 7.04], [-1.9, 3.25, 9.22], [-9.41, -5.42, 9.91], [-1.88, 5.42, 12.22], [-9.39, -5.42, 12.22], [-9.39, -5.42, 14.54], [-1.88, 3.25, 15.24], [-1.91, 3.22, 17.34], [-1.91, 5.41, 17.93], [-9.35, -5.45, 19.13], [-1.77, 5.49, 20.26], [-3.78, 8.66, 6.84], [-3.78, 6.49, 7.04], [-3.78, 6.5, 9.22], [-11.29, -2.17, 9.91], [-3.76, 8.67, 12.22], [-11.26, -2.17, 12.22], [-11.26, -2.17, 14.54], [-3.76, 6.5, 15.24], [-3.8, 6.49, 17.33], [-3.77, 8.68, 17.98], [-11.25, -2.15, 19.24], [-3.75, 8.55, 20.27], [-1.9, -1.1, 6.84], [-5.66, 9.74, 7.04], [-5.66, 9.76, 9.22], [-3.78, 10.84, 9.91], [-1.88, -1.08, 12.22], [-3.76, 10.84, 12.22], [-3.76, 10.84, 14.54], [-5.63, 9.76, 15.24], [-5.66, 9.72, 17.34], [-1.87, -1.15, 18.1], [-3.48, 10.7, 20.78], [-1.85, -1.41, 20.39], [-6.69, -2.55, 33.23], [-6.81, -5.5, 33.5], [-3.75, -2.32, 33.49], [-9.04, -4.99, 31.37], [-4.47, -3.06, 31.37], [-6.1, -4.75, 31.38], [-6.69, -2.55, 29.27], [-6.83, -5.52, 29.3], [-3.73, -2.29, 29.3], [-9.0, -4.98, 27.29], [-4.4, -3.06, 27.21], [-6.0, -4.71, 27.27], [-6.61, -2.5, 25.41], [-6.83, -5.44, 25.22], [-3.75, -2.19, 25.11], [-9.32, -5.32, 21.95], [-4.48, -3.09, 23.1], [-6.44, -4.43, 23.13], [-2.0, 2.33, 33.23], [-2.12, -0.62, 33.5], [-8.45, -7.2, 33.49], [-4.34, -0.11, 31.37], [-9.16, -7.94, 31.37], [-1.41, 0.13, 31.38], [-2.0, 2.33, 29.27], [-2.14, -0.64, 29.3], [-8.42, -7.17, 29.3], [-4.33, -0.09, 27.3], [-9.15, -7.95, 27.21], [-1.39, 0.17, 27.2], [-1.98, 2.35, 25.18], [-2.11, -0.6, 25.05], [-8.45, -7.08, 25.15], [-4.31, 0.06, 22.5], [-9.03, -7.98, 23.1], [-1.35, 0.18, 23.02], [-7.63, 7.75, 33.23], [-7.75, 4.8, 33.5], [-4.69, 7.98, 33.49], [-9.98, 5.31, 31.37], [-5.41, 7.23, 31.37], [-7.04, 5.55, 31.38], [-7.63, 7.75, 29.27], [-7.77, 4.78, 29.3], [-4.67, 8.0, 29.3], [-9.97, 5.29, 27.29], [-5.42, 7.26, 27.21], [-7.04, 5.6, 27.26], [-7.58, 7.79, 25.25], [-7.73, 4.77, 25.19], [-4.59, 8.02, 25.13], [-9.79, 5.55, 23.18], [-4.89, 6.9, 23.11], [-6.89, 5.59, 23.13], [-12.32, 2.87, 33.23], [-3.06, 9.68, 33.5], [-9.38, 3.1, 33.49], [-5.28, 10.18, 31.37], [-10.1, 2.36, 31.37], [-11.73, 0.67, 31.38], [-12.32, 2.87, 29.27], [-3.08, 9.65, 29.3], [-9.36, 3.13, 29.3], [-5.25, 10.23, 27.27], [-10.12, 2.34, 27.2], [-11.72, 0.66, 27.17], [-12.33, 2.87, 25.19], [-2.94, 9.64, 24.97], [-9.41, 3.14, 25.05], [-5.33, 10.06, 22.91], [-10.3, 2.77, 22.79], [-11.73, 0.9, 22.92], [-4.81, 5.04, 33.23], [-4.93, 2.09, 33.5], [-1.87, 5.27, 33.49], [-7.16, 2.6, 31.37], [-2.59, 4.52, 31.37], [-4.22, 2.84, 31.38], [-4.81, 5.04, 29.27], [-4.95, 2.07, 29.3], [-1.85, 5.29, 29.3], [-7.16, 2.6, 27.3], [-2.55, 4.54, 27.19], [-4.16, 2.85, 27.24], [-4.85, 5.01, 25.41], [-4.91, 2.07, 25.13], [-1.79, 5.27, 25.03], [-7.2, 2.54, 23.13], [-3.09, 5.14, 23.1], [-4.22, 3.01, 23.07], [-9.51, 0.16, 33.23], [-9.63, -2.79, 33.5], [-6.57, 0.39, 33.49], [-2.47, 7.47, 31.37], [-7.29, -0.35, 31.37], [-8.92, -2.04, 31.38], [-9.51, 0.16, 29.27], [-9.65, -2.81, 29.3], [-6.55, 0.42, 29.3], [-2.46, 7.5, 27.28], [-7.31, -0.33, 27.22], [-8.92, -2.01, 27.2], [-9.46, 0.21, 25.21], [-9.63, -2.73, 25.02], [-6.47, 0.36, 25.07], [-11.24, -1.9, 22.09], [-7.42, -0.42, 23.02], [-8.3, -2.67, 23.09]], "largest_force_eV_per_A": 0.075}, "notes_on_the_results": {"warnings": ["The joined cell has rearranged, moving an atom of Cu in CuS by 1.2 Å, and another search could end elsewhere."]}, "run_times": ["structure search with the learned potential PET-MAD and D3 (264 atoms): 476 s on 16 vCPUs (AMD EPYC).", "r²SCAN+rVV10 relaxation of a slab in our DFT code, 5 runs (108 to 264 atoms): 84 to 999 s each on 16 vCPUs (AMD EPYC, Intel Xeon).", "r²SCAN+rVV10 single point of a slab in our DFT code, 4 runs (156 to 264 atoms): 160 to 545 s each on 60 vCPUs (AMD EPYC).", "r²SCAN+rVV10 single point of a slab in our DFT code (108 atoms): 119 s on 16 vCPUs (AMD EPYC)."]}